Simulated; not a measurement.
{"formula": "La6SbAs3Se2", "space_group": "C2/m", "property": "Mössbauer parameters", "of": {"nucleus": "121Sb"}, "method": {"name": "r²SCAN+rVV10", "program": "dft", "known_error": "In our tests its isomer shifts missed 16 measured ones by 0.5 mm/s on average, and its quadrupole couplings missed 83 measured ones of various elements, three of them Sb's, by 10% in the median."}, "notes": ["The parameters are for atoms at rest. Velocities are for the γ ray of 37.13 keV. The coupling is eQVzz, for the ground level's tabulated quadrupole moment Q of −543 mb (Stone, IAEA, INDC(NDS)-0833, 2021).", "The isomer shift is against InSb, from the density at the nucleus by a straight line that is fitted to the measured shifts of 16 sites. In our tests that line put InSb itself at +0.47 mm/s, and not at zero. How well it ranks similar crystals hasn't been tested.", "Spin–orbit coupling is left out, which can move the gradients at and beside Sb. In our tests it moved some heavy elements' by next to nothing, and Bi's in Bi₂Se₃ by over half."], "values": {"sites": {"Sb": {"isomer_shift_mm_per_s": 1.07, "quadrupole_coupling_mm_per_s": 0.72, "Vzz_1e21_V_per_m2": -1.64, "asymmetry": 0.05, "Vzz_axis": "at 53° to its shortest bond (to La)"}}}, "structure": {"cell": {"a": 7.588, "b": 13.148, "c": 7.616, "beta": 109.35}, "sites": [["La", "4i", 0.2512, 0, 0.7391], ["La", "8j", 0.2437, 0.3309, 0.7389], ["Sb", "2a", 0, 0, 0], ["As", "2d", 0, 0.5, 0.5], ["As", "4h", 0, 0.1654, 0.5], ["Se", "4g", 0, 0.3332, 0]], "relaxed_in": "r²SCAN+rVV10", "starting_structure": "a calculated one from the Alexandria database"}, "ground_state": {"method": "r²SCAN+rVV10", "program": "dft", "energy_above_hull_meV_per_atom": 8, "magnetic_order": "none"}, "notes_on_the_results": {"notes": ["By Löwdin's projections, Sb's valence shell holds 1.51 s and 3.88 p electrons, of which the p orbital along the axis of Vzz holds 1.29 electrons, and the two across it 1.30 each on average. These counts move charge from anions to cations, so they compare only between sites with like neighbours, and to about 0.03 electron. In our tests an imbalance of under 0.2 electron followed the gradient poorly. In a few test crystals an s electron was worth about −19 mm/s of shift, and a p electron +1."]}, "run_times": {"this_property": ["r²SCAN+rVV10 single point with electric field gradients, 2 runs (12 atoms): 18 s (294 k-points) and 31 s (576 k-points) on 16 vCPUs (AMD EPYC).", "r²SCAN+rVV10 single point (12 atoms, 294 k-points): 32 s on 16 vCPUs (AMD EPYC).", "Together these used 22 vCPU-minutes."]}}